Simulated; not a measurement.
{"formula": "TaNb5", "space_group": "Cmmm", "property": "surface energy and work function", "of": {"face": "(1 1 0)", "terminations": ["Nb, with Nb at 0.71 Å, Nb at 1.41 Å and Ta at 2.12 Å beneath it as cut", "Nb, with Nb at 0.70 Å and Ta at 1.41 Å beneath it as cut"]}, "method": {"name": "r²SCAN on a slab", "program": "dft", "known_error": "In our r²SCAN tests, work functions were 0.2 eV too low on average and up to 0.7 (37 faces of 16 crystals), and five elements' mean surface energies within 21% of measurement; compounds' are untested."}, "notes": ["The surface stress is rough: in our test on one face of a metal, it went from 0.8 to 1.9 N/m with the mesh and the thickness.", "The cut breaks 47.1 Nb–Nb (2.85 to 3.34 Å) and 15.7 Ta–Nb (2.88 to 3.30 Å) bonds per nm², for the two new faces together.", "The slab's two sides differ, so its energy and stress are their means, and any pair of numbers is in the order of the terminations.", "The slab is bare and stoichiometric. A learned potential (PET-OMat) chose its cut and starting positions, from which r²SCAN relaxed it, with its middle held. A reconstruction may have been missed, and no other thickness was tried.", "The values leave out spin–orbit coupling."], "values": {"mean_surface_energy_J_per_m2": 2.5, "work_function_eV": [3.87, 3.85], "mean_tensile_surface_stress_averaged_over_directions_N_per_m": 1.3, "outer_atoms_move_out_from_slab_middle_A": [{"Nb": -0.38}, {"Nb": -0.35}]}, "structure": {"cell": {"a": 4.693, "b": 9.914, "c": 4.649}, "sites": [["Ta", "2a", 0, 0, 0], ["Nb", "2c", 0.5, 0, 0.5], ["Nb", "4i", 0, 0.3318, 0], ["Nb", "4j", 0, 0.1667, 0.5]], "relaxed_in": "r²SCAN", "starting_structure": "a calculated one from the Alexandria database", "slab": {"atoms": 24, "thickness_A": 17.0, "surface_cell": {"a": 4.65, "b": 5.48, "gamma": 90.0}}}, "ground_state": {"method": "r²SCAN", "program": "dft", "energy_above_hull_meV_per_atom": 3, "magnetic_order": "none"}, "notes_on_the_results": {"notes": ["Another cut of this face gives 2.53 J/m²."]}, "run_times": {"this_property": ["The learned potential PET-OMat, first guess at the structure, which DFT may not use (6 atoms): 9 s on 4 vCPUs (AMD EPYC).", "The learned potential PET-OMat, screening and relaxations of candidate slabs, 4 runs (at most 112 atoms): from 25 s (1 face) to 1.8 min (14 faces) on 16 vCPUs (Intel Xeon), summing to 3.2 min.", "r²SCAN relaxation in a fixed cell, 4 runs (cell with vacuum): from 14 s (18 atoms, 64 k-points, 4 steps) to 1.9 min (48 atoms, 36 k-points, 7 steps) on 16 vCPUs (AMD EPYC), summing to 3.3 min.", "r²SCAN single point, 8 runs: from 10 s (6 atoms, 1,920 k-points) to 67 s (48 atoms, 64 k-points, cell with vacuum) on 16 vCPUs (AMD EPYC), summing to 3.7 min.", "Together these used 2.7 vCPU-hours.", "These runs were for 4 cuts of its faces together."]}}